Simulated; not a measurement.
{"formula": "CuSbF6", "space_group": "Fm-3m", "property": "electronic permittivity and Born charges", "method": {"name": "HSE06 perturbation theory, with the ions held, on the structure from r²SCAN", "program": "dft", "known_error": "In our tests of HSE06 on 19 crystals without moments, the electronic permittivity was typically 2% from the measured one, and at worst 35% too low."}, "notes": ["HSE06, or a U, can also open a gap in a crystal that is really a metal, and an insulator's response then doesn't apply to it.", "The indices and the reflectance, at normal incidence, hold well below the gap and above the vibrations, and the polarisability is by Clausius and Mossotti's relation.", "Tensors have x along a and y in the plane of a and b, and a Born tensor is that of the atom at its site's listed position, with a row for each direction of the field.", "The structure's stability wasn't tested in HSE06.", "The remaining notes are on the crystal's structure and ground state.", "The ground state's two gaps alone don't show whether spin–orbit coupling has inverted the bands.", "r²SCAN puts Cu's and Ag's filled d levels too high, so such a compound's gap is typically 1 to 2 eV too narrow, and can close."], "caution": "Some of these results are doubtful; see the notes after them.", "structure": {"cell": {"a": 8.066}, "sites": [["Cu", "4a", 0, 0, 0], ["Sb", "4b", 0.5, 0.5, 0.5], ["F", "24e", 0.259, 0, 0]], "relaxed_in": "r²SCAN", "starting_structure": "a calculated one, made by putting other elements into a structure from the Materials Project or the Crystallography Open Database and relaxing it with the learned potential PET-OMat"}, "values": {"electronic_permittivity": 4.45, "refractive_index": 2.11, "principal_refractive_indices": [2.108, 2.108, 2.108], "birefringence": 0.0, "reflectance_below_the_gap": 0.127, "electronic_polarisability_Å3_per_formula_unit": 16.7, "electronic_permittivity_tensor": [[4.45, 0, 0], [0, 4.45, 0], [0, 0, 4.45]], "born_charges_e": [{"site": "Cu", "mean": 0.82}, {"site": "Sb", "mean": 3.93}, {"site": "F", "mean": -0.79, "tensor": [[-0.85, 0, 0], [0, -0.76, 0], [0, 0, -0.76]]}]}, "ground_state": {"method": "r²SCAN", "program": "dft", "energy_above_hull_meV_per_atom": 62, "magnetic_order": "none"}, "notes_on_the_results": {"notes": ["The crystal has no gap in r²SCAN, and a separate run found one of 0.48 eV in HSE06. Band gap in HSE06, with spin–orbit coupling: 0.47 eV, against 0.48 eV without it.", "Where the gap without exact exchange is narrow or closed, as it is here, HSE06's electronic permittivity can be far off."]}, "run_times": {"this_property": ["HSE06 single point (8 atoms, 4×4×4 k-mesh): 8 s on 16 vCPUs (AMD EPYC).", "HSE06 DFPT permittivity and Born charges with their ground state (8 atoms, 4×4×4 k-mesh, 6×6×6 k-mesh for the field's response in a reduced basis, 8×8×8 k-mesh for the sum of the electric susceptibility, 3×3×3 k-mesh for the exact exchange in that response): 3.4 min on 16 vCPUs (AMD EPYC).", "Together these used 56 vCPU-minutes."]}}